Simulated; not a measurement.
{"formula": "Y3Fe2Ni7", "space_group": "R-3m", "property": "Bader charges", "method": {"name": "r²SCAN, with Bader's analysis of the density", "program": "our DFT code", "known_error": "In our tests on over 100 crystals, our DFT code's and VASP's mean charges of an element differed by 0.01 e in the median, and by about 0.3 e at most, in perchlorates, where our DFT code's match a calculation with all the electrons."}, "notes": ["Sites are numbered by element in the order of the structure's list, and are given only where an element's atoms differ by 0.05 e or more.", "A Bader charge is not an oxidation state: in a salt it's usually smaller, and in an alloy it also counts how the atoms share the space.", "Our own script averages the atoms' charges, and gives any maximum of the density on a bond between two like atoms of a non-metal or metalloid to those atoms.", "Electrons between the atoms, as in an electride, count as an atom's unless the density has a maximum there.", "The remaining notes are on the crystal's structure and ground state.", "r²SCAN puts the magnetic metals Cr, Fe and Co too low in energy beside many of their compounds, so one that has been made can seem unstable, most of all where that element is among its competing phases.", "r²SCAN can give a metal moments that are too large, or that the real one lacks, and can choose the wrong order."], "caution": "The crystal's structure or ground state is in some doubt; see the notes after the results.", "structure": {"cell": {"a": 5.013, "c": 24.062}, "sites": [["Y", "3a", 0, 0, 0], ["Y", "6c", 0, 0, 0.1391], ["Fe", "6c", 0, 0, 0.3321], ["Ni", "3b", 0, 0, 0.5], ["Ni", "18h", 0.1651, 0.8349, 0.4139]], "relaxed_in": "r²SCAN", "starting_structure": "a calculated one from the Alexandria database"}, "values": {"mean_charges_e": {"Y": 1.57, "Fe": 0.04, "Ni": -0.68}, "charges_of_unlike_sites_e": {"Y1": 1.64, "Y2": 1.53, "Ni1": -0.73, "Ni2": -0.68}, "mean_basin_volumes_Å3": {"Y": 14.6, "Fe": 12.8, "Ni": 15.0}}, "ground_state": {"method": "r²SCAN", "program": "our DFT code", "energy_above_hull_meV_per_atom": 6, "magnetic_order": "antiferromagnetic", "kind_of_order_is_decided_in_this_method": false}, "notes_on_the_results": {"notes": ["The remaining notes are on the crystal's structure and ground state.", "The magnetic order is undecided, since the lowest states are too close to rank with confidence."]}, "run_times": {"this_property": ["Our DFT code, r²SCAN single point with Bader charges (24 atoms, 256 k-points, spin-polarised): 58 s on 16 vCPUs (AMD EPYC)."]}}